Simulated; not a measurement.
{"formula": "La2Mg2Rh4B", "space_group": "I4/mmm", "property": "plasma frequency and Fermi velocity", "method": {"name": "r²SCAN", "program": "The DFT code and BoltzTraP2 26.3.1", "known_error": "In our tests on 28 metals, its plasma frequencies missed the measured ones by 13% in the median and were mostly too high, most of all in the magnets Fe and FeSn, at 1.7 and 2.6 times the measured."}, "notes": ["BoltzTraP2 interpolated the bands from 288 irreducible k-points. The sums over the Fermi surface are at 300 K, without spin–orbit coupling. The plasma frequency is Drude's, unscreened. All electrons are taken to have one mean free path λ, which isn't calculated. Correlations that make electrons heavier are left out."], "values": {"plasma_frequency_eV": 3.7, "rms_fermi_velocity_1e5_m_per_s": 4.38, "resistivity_times_mean_free_path_1e-16_ohm_m2": 16.6, "lowest_plasma_frequency_eV": 3.51, "highest_plasma_frequency_eV": 3.79, "resistivity_times_mean_free_path_along_best_axis_1e-16_ohm_m2": 16.6, "resistivity_times_mean_free_path_along_worst_axis_1e-16_ohm_m2": 16.6}, "structure": {"cell": {"a": 6.387, "c": 7.934}, "sites": [["La", "4d", 0, 0.5, 0.25], ["Mg", "4e", 0, 0, 0.3143], ["Rh", "8h", 0.2332, 0.2332, 0], ["B", "2a", 0, 0, 0]], "relaxed_in": "r²SCAN", "starting_structure": "a calculated one from the Alexandria database"}, "ground_state": {"method": "r²SCAN", "program": "dft", "energy_above_hull_meV_per_atom": 94, "magnetic_order": "none"}, "notes_on_the_results": {"notes": ["The plasma frequency is 3.79 eV in the ab plane and 3.51 along c, with a root mean square of 3.70. On their own k-mesh, these sums have 0.49 states per eV and atom at the Fermi level."]}, "run_times": {"this_property": ["r²SCAN single point with band energies (9 atoms, 7×7×7 k-mesh, bands at 50 k-points): 11 s on 4 vCPUs (AMD EPYC).", "r²SCAN single point with band energies, 4 runs (9 atoms, 7×7×7 k-mesh): from 9 s (bands at 126 k-points) to 16 s (bands at 320 k-points) on 16 vCPUs (AMD EPYC), summing to 44 s.", "BoltzTraP2, band interpolation and Boltzmann transport, 3 runs (9 atoms, 5 bands): from 5 s (50 irreducible k-points) to 8 s (288 irreducible k-points) on 4 vCPUs (AMD EPYC), summing to 19 s.", "Together these used 14 vCPU-minutes."]}}